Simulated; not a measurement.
{"formula": "Ba2Ti6O11N2", "space_group": "C2/m", "property": "relaxed structure and formation energy", "method": {"name": "r²SCAN", "program": "dft", "known_error": "On oxides and halides in our tests, it missed measured formation enthalpies by 0.07 eV per atom and volumes by 1% on average. Its competing phases and elements may have used any of our builds. Put on one zero, their energies agreed within 0.13 meV per atom in nine of ten, but about one magnetic run in fifty ended in another state."}, "notes": ["A learned potential took the relaxation's first steps, and DFT finished it. No distortion of lower symmetry was looked for, except any that an order of spins or orbitals brings, so the crystal may be unstable against one.", "The hull is built from a list of measured and predicted phases of these elements, in the same method. Most of those were relaxed by a learned potential and then loosely by DFT, which in a few left the potential's cell as it was.", "In our tests the cohesive energies of 22 transition metals missed by 0.4 eV per atom on average, and a compound carries its elements' errors in proportion.", "A label such as Ti1 counts that element's sites, in the structure's order.", "The formation energy is relative to bcc Ba, ω-Ti (lower in r²SCAN than its usual form), O₂ molecules and N₂ molecules.", "The relaxed crystal is itself among the listed phases, one from the Materials Project.", "The gap in r²SCAN is typically 20 to 30% too narrow, by our tests."], "values": {"formation_energy_eV_per_atom": -3.086, "energy_above_hull_meV_per_atom": 26, "cohesive_energy_eV_per_atom": 6.56, "band_gap_eV": 1.94, "gap_is_direct": false, "least_direct_gap_eV": 1.97, "density_g_per_cm3": 4.73, "volume_Å3_per_atom": 12.8, "magnetic_order": "none", "dimensions_of_bonding": 3, "is_polar": false, "nearest_neighbours_Å": {"Ti–O": 1.83, "Ti–N": 1.94, "Ba–O": 2.67}, "neighbours": {"Ba": "11 O at 2.67 to 3.26 Å", "Ti1": "6 O at 1.83 to 2.08 Å [TiO₆ octahedron, uneven bonds, angles 80 to 100°]", "Ti2": "3 O (1 at 1.84, 1 at 1.88 and 1 at 2.36 Å) and 3 N (2 at 2.03 and 1 at 2.09 Å) [TiO₃N₃ octahedron, uneven bonds, angles 77 to 108°]", "Ti3": "1 N at 1.94 Å and 5 O at 1.97 to 2.02 Å [TiNO₅ octahedron, angles 83 to 100°]", "O1": "2 Ti at 1.89 Å (180° apart) and 4 Ba at 3.07 Å", "O2 and O3": "2 Ti at 1.84 to 2.07 Å (99 to 110° apart) and 2 Ba at 2.67 to 2.78 Å", "O4": "2 Ti at 1.83 and 1.98 Å (161° apart) and 2 Ba at 2.82 Å", "O5": "4 Ti (2 at 1.97, 1 at 2.08 and 1 at 2.36 Å) and 1 Ba at 3.21 Å", "O6": "3 Ti (2 at 1.98 and 1 at 2.02 Å) and 2 Ba at 3.17 and 3.26 Å", "N": "4 Ti (1 at 1.94, 2 at 2.03 and 1 at 2.09 Å)"}, "shortest_distances_of_other_pairs_Å": {"Ti–Ti": 2.93, "Ba–Ti": 3.58, "Ba–Ba": 3.92}, "lowest_mixture_of_other_formulas": [{"formula": "Ba4Ti13O30", "space_group": "Cmce", "share_of_atoms": 0.622, "formation_energy_eV_per_atom": -3.389, "structure_is_from": "the Materials Project"}, {"formula": "BaTiO3", "space_group": "R3m", "share_of_atoms": 0.212, "formation_energy_eV_per_atom": -3.408, "structure_is_from": "the Materials Project"}, {"formula": "Ti8N9", "space_group": "P-1", "share_of_atoms": 0.152, "formation_energy_eV_per_atom": -1.872, "structure_is_from": "our own calculations"}, {"formula": "N2", "space_group": "Pa-3", "share_of_atoms": 0.015, "formation_energy_eV_per_atom": -0.016, "structure_is_from": "the Materials Project"}], "energy_above_that_mixture_meV_per_atom": 26}, "structure": {"cell": {"a": 15.149, "b": 3.915, "c": 9.172, "beta": 98.81}, "sites": [["Ba", "4i", 0.455, 0, 0.2355], ["Ti", "4i", 0.1216, 0, 0.0872], ["Ti", "4i", 0.1725, 0, 0.4417], ["Ti", "4i", 0.242, 0, 0.7582], ["O", "2a", 0, 0, 0], ["O", "4i", 0.0753, 0, 0.2876], ["O", "4i", 0.1271, 0, 0.6169], ["O", "4i", 0.1615, 0, 0.9085], ["O", "4i", 0.2428, 0, 0.2291], ["O", "4i", 0.3616, 0, 0.8913], ["N", "4i", 0.2962, 0, 0.5799]], "relaxed_in": "r²SCAN", "before_relaxation": {"source": "a calculated one from the Alexandria database", "space_group": "C2/m", "cell": {"a": 15.327, "b": 3.943, "c": 9.272, "beta": 98.87}, "sites": [["Ba", "4i", 0.4548, 0, 0.2361], ["Ti", "4i", 0.1218, 0, 0.0851], ["Ti", "4i", 0.1719, 0, 0.441], ["Ti", "4i", 0.2431, 0, 0.7559], ["O", "2a", 0, 0, 0], ["O", "4i", 0.0751, 0, 0.29], ["O", "4i", 0.1275, 0, 0.6167], ["O", "4i", 0.1613, 0, 0.9087], ["O", "4i", 0.2425, 0, 0.2292], ["O", "4i", 0.362, 0, 0.8906], ["N", "4i", 0.2961, 0, 0.5801]]}}, "notes_on_the_results": {"notes": ["Through its 11 O, Ba shares faces with 3 Ba and 6 Ti, and corners with 2 Ba and 8 Ti. Through its 6 O, Ti1 shares faces with 4 Ba, edges with 3 Ti, and corners with 1 Ba and 4 Ti (Ti–O–Ti 161 to 180°). Through its 3 O and 3 N, Ti2 shares edges with 6 Ti, and corners with 5 Ba and 2 Ti (Ti–N–Ti 149°). Through its 5 O and 1 N, Ti3 shares faces with 2 Ba, edges with 5 Ti, and corners with 2 Ba and 3 Ti (Ti–O–Ti 161 to 166°).", "Another structure of this formula, one from the Materials Project in space group Cm, lies 10 meV per atom below the crystal. That structure has a formation energy of −3.097 eV per atom and 12.8 Å³ per atom, and is listed with 21 atoms in its primitive cell. On its own mesh of k-points, that structure's gap is 2.2 eV in r²SCAN.", "No moments survive from a start with parallel spins.", "The band gap is indirect, from Γ to a point near k = (0.35, 0.14, −0.18). At their nearest, the two edges' k-points lie 0.29 Å⁻¹ apart. The least direct gap lies at Γ. Here k is in the reciprocal axes of the conventional cell."]}, "run_times": {"relaxation_and_ground_state": ["The learned potential PET-MAD, first guess at the structure, which DFT may not use (21 atoms): 15 s on 4 vCPUs (Intel Xeon).", "r²SCAN single point (21 atoms, 36 k-points, spin-polarised): 33 s on 4 vCPUs (Intel Xeon).", "r²SCAN single point (21 atoms, 144 k-points): 10 s on 16 vCPUs (AMD EPYC).", "r²SCAN relaxation (21 atoms, 36 k-points, 9 steps): 10 s on 16 vCPUs (AMD EPYC).", "r²SCAN single point with band energies, 2 runs (21 atoms, 36 k-points): 8 s (bands at 29 k-points) and 12 s (bands at 99 k-points) on 16 vCPUs (AMD EPYC).", "r²SCAN single point with band energies (21 atoms, 36 k-points, bands at 15 k-points): 24 s on 4 vCPUs (Intel Xeon).", "Together these used 15 vCPU-minutes."]}}